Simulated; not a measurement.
{"formula": "NbVNi3", "space_group": "Cmcm", "property": "relaxed structure and formation energy", "method": {"name": "r²SCAN", "program": "dft", "known_error": "On magnetic metals in our tests, it missed measured formation enthalpies by 0.08 eV per atom and volumes by 2% on average. Its competing phases and elements may have used any of our builds. Put on one zero, their energies agreed within 0.13 meV per atom in nine of ten, but about one magnetic run in fifty ended in another state."}, "notes": ["A learned potential took the relaxation's first steps, and DFT finished it. No distortion of lower symmetry was looked for, except any that an order of spins or orbitals brings, so the crystal may be unstable against one.", "The hull is built from a list of measured and predicted phases of these elements, in the same method. Most of those were relaxed by a learned potential and then loosely by DFT, which in a few left the potential's cell as it was.", "In our tests the cohesive energies of 22 transition metals missed by 0.4 eV per atom on average, and a compound carries its elements' errors in proportion.", "The states at the Fermi level are averaged over about 0.1 eV.", "A label such as Ni1 counts that element's sites, in the structure's order.", "The formation energy is relative to bcc Nb, bcc V and ferromagnetic fcc Ni.", "Our list of phases has no other structure of this formula, so none was compared."], "caution": "Some of these results are doubtful; see the notes after them.", "structure": {"cell": {"a": 3.698, "b": 13.751, "c": 4.907}, "sites": [["Nb", "4c", 0, 0.2165, 0.25], ["V", "4c", 0, 0.0071, 0.25], ["Ni", "4c", 0, 0.836, 0.25], ["Ni", "8f", 0, 0.4077, 0.5002]], "relaxed_in": "r²SCAN", "before_relaxation": {"source": "a calculated one from the Alexandria database", "space_group": "Cmcm", "cell": {"a": 3.773, "b": 13.77, "c": 4.943}, "sites": [["Nb", "4c", 0, 0.2185, 0.25], ["V", "4c", 0, 0.0098, 0.25], ["Ni", "4c", 0, 0.8374, 0.25], ["Ni", "8f", 0, 0.4069, 0.5012]]}}, "values": {"formation_energy_eV_per_atom": -0.16, "energy_above_hull_meV_per_atom": 88, "cohesive_energy_eV_per_atom": 5.17, "band_gap_eV": 0.0, "states_at_fermi_level_per_eV_per_atom": 0.91, "unenhanced_sommerfeld_coefficient_mJ_per_K2_per_mol_of_atoms": 2.15, "density_g_per_cm3": 8.52, "volume_Å3_per_atom": 12.48, "magnetic_order": "antiferromagnetic", "kind_of_order_is_decided_in_this_method": false, "net_moment_μB_per_formula_unit": 0.0, "dimensions_of_bonding": 3, "is_polar": false, "nearest_neighbours_Å": {"V–Ni": 2.35, "Ni–Ni": 2.43, "Nb–Ni": 2.47}, "neighbours": {"Nb": "10 Ni at 2.47 to 2.90 Å, 1 V at 2.88 Å and 4 Nb at 3.21 Å", "V": "9 Ni (1 at 2.35, 4 at 2.51 and 4 at 2.61 Å), 2 V at 2.46 Å and 1 Nb at 2.88 Å", "Ni1": "1 V at 2.35 Å, 4 Ni at 2.43 Å and 4 Nb (2 at 2.47 and 2 at 2.56 Å)", "Ni2": "5 Ni at 2.43 to 2.54 Å, 4 V (2 at 2.51 and 2 at 2.61 Å) and 3 Nb (2 at 2.80 and 1 at 2.90 Å) [distorted cuboctahedron]"}, "lowest_mixture_of_other_formulas": [{"formula": "NbNi3", "space_group": "Pmmn", "share_of_atoms": 0.686, "formation_energy_eV_per_atom": -0.281, "structure_is_from": "the Materials Project"}, {"formula": "V3Ni", "space_group": "Pm-3n", "share_of_atoms": 0.229, "formation_energy_eV_per_atom": -0.17, "structure_is_from": "the Materials Project"}, {"formula": "NbVNi", "space_group": "Ama2", "share_of_atoms": 0.086, "formation_energy_eV_per_atom": -0.189, "structure_is_from": "our own calculations"}], "energy_above_that_mixture_meV_per_atom": 88}, "notes_on_the_results": {"notes": ["The magnetic order is undecided, since the lowest states are too close to rank with confidence. DFT often gives a metal weak moments that the real one lacks, so this one's may not be real."]}, "run_times": {"relaxation_and_ground_state": ["The learned potential PET-OMat, first guess at the structure, which DFT may not use (10 atoms): 8 s on 4 vCPUs (AMD EPYC).", "r²SCAN single point, 13 runs (10 atoms): from 15 s (72 k-points, spin-polarised) to 75 s (360 k-points, spin-polarised, light settings) on 4 vCPUs (Intel Xeon), summing to 8.5 min.", "r²SCAN single point, 5 runs (spin-polarised): from 31 s to 87 s (both of those: 20 atoms, 192 k-points, light settings) on 16 vCPUs (Intel Xeon), summing to 5.1 min.", "r²SCAN relaxation (10 atoms, 320 k-points, 6 steps): 7 s on 16 vCPUs (AMD EPYC).", "r²SCAN single point with band energies (10 atoms, 750 k-points, bands at 304 k-points, spin-polarised): 2.0 min on 16 vCPUs (Intel Xeon).", "Together these used 2.5 vCPU-hours."]}}